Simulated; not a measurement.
{"formula": "Mn8Sn2B3", "space_group": "Pmmn", "property": "electric field gradients and quadrupole couplings", "method": {"name": "r²SCAN", "program": "dft", "known_error": "In our tests on 74 crystals, none a known magnet or with a U, 83 quadrupole couplings lay typically 10% from the measured ones, but small ones can be far off, and in four salts with nearly degenerate d orbitals Fe's Mössbauer splittings were mostly 1.6 to 3 times too large."}, "notes": ["The gradients are for atoms at rest. Vzz is the tensor's principal value of largest size. A coupling is the size of eQVzz/h, for the isotope's tabulated quadrupole moment Q (Stone, IAEA, INDC(NDS)-0833, 2021). A site's number counts its element's sites in the structure's order.", "Spin–orbit coupling is left out, which can move the gradients at and beside Sn. In our tests it moved some heavy elements' by next to nothing, and Bi's in Bi₂Se₃ by over half.", "The gradients are those of the magnetic state, whose order, uneven filling of the orbitals or slight distortion can give a site a gradient or an asymmetry that the structure's symmetry forbids. Where it makes a site's atoms differ, the largest is given. An NQR line leaves out the hyperfine field of that order, which would split it.", "The remaining notes are on the crystal's structure and ground state.", "r²SCAN can give a metal moments that are too large, or that the real one lacks, and can choose the wrong order.", "r²SCAN's large moments on Mn made several metals' volumes over 5% too large in our tests."], "caution": "Some of these results are doubtful; see the notes after them.", "values": {"sites": {"Mn1": {"Vzz_1e21_V_per_m2": 1.84, "asymmetry": 0.96, "isotope": "55Mn", "quadrupole_coupling_size_MHz": 14.7, "highest_NQR_line_MHz": 3.92}, "Mn2": {"Vzz_1e21_V_per_m2": -0.48, "asymmetry": 0.96, "isotope": "55Mn", "quadrupole_coupling_size_MHz": 3.82, "highest_NQR_line_MHz": 1.02}, "Mn3": {"Vzz_1e21_V_per_m2": 0.68, "asymmetry": 0.6, "isotope": "55Mn", "quadrupole_coupling_size_MHz": 5.45, "highest_NQR_line_MHz": 1.54}, "Mn4": {"Vzz_1e21_V_per_m2": 2.31, "asymmetry": 0.57, "isotope": "55Mn", "quadrupole_coupling_size_MHz": 18.5, "highest_NQR_line_MHz": 5.24}, "Mn5": {"Vzz_1e21_V_per_m2": -2.76, "asymmetry": 0.76, "isotope": "55Mn", "quadrupole_coupling_size_MHz": 22.0, "highest_NQR_line_MHz": 6.05}, "Sn": {"Vzz_1e21_V_per_m2": 15.0, "asymmetry": 0.37}, "B1": {"Vzz_1e21_V_per_m2": -0.55, "asymmetry": 0.41, "Vzz_axis": "along a", "isotope": "11B", "quadrupole_coupling_size_MHz": 0.541, "highest_NQR_line_MHz": 0.278}, "B2": {"Vzz_1e21_V_per_m2": -0.1, "asymmetry": 0.13, "Vzz_axis": "along a", "isotope": "11B", "quadrupole_coupling_size_MHz": 0.099, "highest_NQR_line_MHz": 0.05}}}, "structure": {"origin_choice": 2, "cell": {"a": 3.06, "b": 15.692, "c": 6.969}, "sites": [["Mn", "2a", 0.25, 0.25, 0.1124], ["Mn", "2b", 0.25, 0.75, 0.2943], ["Mn", "4e", 0.25, 0.0351, 0.2444], ["Mn", "4e", 0.25, 0.1061, 0.6303], ["Mn", "4e", 0.25, 0.6661, 0.64], ["Sn", "4e", 0.25, 0.6163, 0.0358], ["B", "2a", 0.25, 0.25, 0.4858], ["B", "4e", 0.25, 0.5298, 0.5284]], "relaxed_in": "r²SCAN", "starting_structure": "a guess, made by putting other elements into a known structure and scaling its cell"}, "ground_state": {"method": "r²SCAN", "program": "dft", "energy_above_hull_meV_per_atom": 78, "magnetic_order": "antiferromagnetic"}, "notes_on_the_results": {"notes": ["By Löwdin's projections, B1's p orbital along the axis of Vzz holds 0.99 electrons, and the two across it 1.01 each on average; B2's p orbital along the axis of Vzz holds 0.90 electrons, and the two across it 1.00 each on average. These counts move charge from anions to cations, so they compare only between sites with like neighbours, and to about 0.03 electron. In our tests an imbalance of under 0.2 electron followed the gradient poorly.", "At Mn1, Mn2, Mn3, Mn4, Mn5 and Sn, a coarser mesh of k-points may change the gradient by up to a quarter, or by 0.04 × 10²¹ V/m² where it is small.", "Where the asymmetry is near 1, Vzz's sign and axis say little."]}, "run_times": {"this_property": ["r²SCAN single point with electric field gradients, 2 runs (52 atoms, spin-polarised): 2.5 min (80 k-points) and 3.8 min (162 k-points) on 16 vCPUs (AMD EPYC).", "r²SCAN single point (52 atoms, 144 k-points, spin-polarised): 5.0 min on 16 vCPUs (AMD EPYC).", "Together these used 3.0 vCPU-hours."]}}